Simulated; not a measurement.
{"what": "Modifying a surface, as before an etch: added HF, on bare Ge(100), with buckled dimers (p(2×2))", "coverage": "1 HF molecule in the cell, which is 0.8 per nm², or 1/8 for each (1×1) cell of the unreconstructed face", "series": "The coverage changes, through 1, 2, 4, 6 and 8 in the cell.", "method": "Plane-wave PAW DFT in our DFT code, with a smooth cutoff centred on 570 eV, a Γ-centred 3×3 mesh, a dipole correction, and Gaussian smearing of 0.02 eV, extrapolated to zero. Slabs and gases were relaxed in r²SCAN+rVV10. RPBE, rev-vdW-DF2 and HSE06 are single points on the r²SCAN+rVV10 structures and lattice, and of those only rev-vdW-DF2 has dispersion. The cell keeps the untreated lattice, so a modified layer can be strained. Energies have no zero-point, thermal or spin–orbit terms, and none is a barrier. Each slab's energy had a search for lower electronic states, spin-polarised ones included (a lighter one in HSE06). Each gas is the lowest of a few shapes, in each functional's own lowest spin, which needn't be the measured ground state.", "starting_surface": "Ge₅₆H₁₆, over 128.0 Å². The slab was cut from the bulk crystal, with 7 atomic layers and an H-capped back. The lowest 2 layers and their H are held. The p(2×2) buckling stands in for the real face's closely related c(4×2).", "search": "Basin hopping with short anneals, on the learned potentials PET-MAD-XS and PET-MAD-S (1.6), which have no spin, tried 4,814 structures, with the added atoms on the surface, in its bonds and beneath it. The lowest structures on like materials and with other added elements were also tried here, first on a learned potential. The surface's own atoms could move, but none was added or lost. A structure didn't count if a molecule had come off (but for a hydride that hydrogen bonds hold), if two like added atoms had bonded, if one lay among the held atoms, or if it stood over 6 Å above the starting top. DFT calculated 11 of them and relaxed 9, with PET-MAD-S choosing the optimiser's steps. The lowest in this cell needn't be the real surface's form, nor one that it can reach.", "known_errors": "This kind's check against measurements passed for structures, and missed for energies and levels. In r²SCAN+rVV10, 25 bond lengths of adatoms on metals, Si and Ge were off by a mean 1.3% (0.03 Å), and the commonest site was right in all 30 layers, though for I on Ni(100) the lowest structure was a rebuilt one, and not the measured overlayer. It overbound H, O, Cl and I on metals by a mean 12% of the bond to the free atom (0.41 eV in 14 cases, against a mark of 8%), and by 28% in the four with a halogen. On those 14, rev-vdW-DF2 erred by 12% and RPBE by 5%. They take the lowest calculated coverage, which can be below the measured one. In r²SCAN+rVV10, eight changes of a work function, ionisation energy or electron affinity were off by a mean 38% (0.51 eV, against a mark of 25%), and 11 of 12 measured signs were right. The largest error was 87% (2.6 eV), for O on diamond, where the search found a rebuilt layer that the real surface needn't have. No binding energy was checked on a semiconductor. Against nine measured enthalpies of reactions among main-group gases, the bare electronic energies were off by a mean 2% (0.16 eV) in r²SCAN+rVV10, 8% in RPBE, 5% in rev-vdW-DF2 and 2% in HSE06. Against four of tungsten's fluorides, which also lack spin–orbit coupling, r²SCAN+rVV10 overbound by a mean 7% (0.9 eV). Removal energies haven't been checked against measurements, and aren't etch rates. They can jump by several eV between coverages, with how well the hole heals. Of about 1,600 whose remaining atoms another calculation also reached, a fifth were over 10% lower with the rest in its lowest known form. RPBE's removal energies can be far below the others'. In one test each on Si, TiN and HfO₂, relaxing the slabs in RPBE at its own volume raised them by 1, 5 and 19% (up to 0.65 eV), which closed under a fifth of that difference. A second search, twice as hard and from another seed, ended over 0.05 eV a cell above or below the first in 3 of 78 plain overlayers, and in 33 of 76 rebuilt layers. Those 33 differed by a median 3% of the mean reaction energy (0.04 eV), and four by over 10%. On the same structures and one k-point, VASP differed from our DFT code by a mean 0.7% in both 173 reaction energies (0.01 eV) and 100 removal energies (0.03 eV).", "lowest_structure_in_r²SCAN+rVV10": "The added atoms lie on the surface, and break none of its back bonds. Still whole: 0 of the 1 HF.", "reaction_energies_eV (negative is downhill)": [{"reaction": "HF(g) → HF(surface, split or whole)", "mean_from_the_starting_surface": {"r²SCAN+rVV10": -1.65, "RPBE": -1.06, "rev-vdW-DF2": -1.27, "HSE06": -1.44}, "methods_on_its_sign": "they agree"}], "taking_off_an_atom": {"about": "The energy to take one atom of the surface into the gas, alone or with ligands from within 5 Å. PET-MAD-S ranked up to 12 unlike atoms that have enough within that reach, mostly with only their own and the nearest others, and DFT relaxed what the easiest of those left behind. That had no further search, so each value is an upper bound on its reaction's energy in this cell. A lone atom was taken from a modified site. Bonds and moves are net changes, since a like atom can drop into the hole. Only these products were tried.", "from_this_surface": [{"leaves_as": "GeF(g)", "its_unpaired_electrons_in_r²SCAN+rVV10": 1, "energy_eV": {"r²SCAN+rVV10": 4.61, "RPBE": 3.41, "rev-vdW-DF2": 3.83, "HSE06": 4.45}, "methods_on_the_sign": "they agree", "bonds_cut": {"Ge–Ge": 3}, "its_ligands": "It had 1 of its 1 ligand already.", "atoms_tried": 4, "largest_move_of_the_rest_Å": 1.47, "doubts": ["Some of these results are doubtful; see the notes after them."], "with_the_rest_in_its_lowest_known_form": {"about": "Another calculation reached a lower structure of the remaining atoms, by taking GeCl off the surface with added HCl (1 in the cell). Getting there from this one may take several hops, which weren't calculated.", "energy_eV": {"r²SCAN+rVV10": 4.47, "RPBE": 3.31, "rev-vdW-DF2": 3.73, "HSE06": 4.29}, "doubts": ["Some of these results are doubtful; see the notes after them."], "notes_on_the_results": {"doubts": ["It has little or no gap in r²SCAN+rVV10, and the mesh was chosen for a slab with one."]}}, "notes_on_the_results": {"doubts": ["It has little or no gap in r²SCAN+rVV10, and the mesh was chosen for a slab with one."]}}], "from_the_starting_surface": [{"leaves_as": "Ge(g)", "its_unpaired_electrons_in_r²SCAN+rVV10": 2, "energy_eV": {"r²SCAN+rVV10": 5.17, "RPBE": 4.04, "rev-vdW-DF2": 4.58, "HSE06": 4.93}, "methods_on_the_sign": "they agree", "bonds_cut": {"Ge–Ge": 3}, "atoms_tried": 4, "largest_move_of_the_rest_Å": 0.74}]}, "the_modified_layer": {"about": "All in r²SCAN+rVV10, as means over each group. For the surface's own atoms, two numbers are the values before and after the modification. Bonds are judged by distance. A back bond joins two of the starting surface's atoms, other than H and terminal groups, and counts as broken once it's 25% longer or another atom has gone into it. ICOHP (more negative for a stronger covalent bond, and not a bond energy) and the bond order ICOBI come from our DFT code's own, still provisional projection, and compare only between bonds of the same elements. Bader's charges are left out where their basins are in doubt. Löwdin's depend on the projection, and show only trends.", "added_atoms": [{"atoms": "1 F, bonded to 1 Ge", "height_over_those_Å": 1.63, "Bader_charge_e": -0.72, "Löwdin_charge_e": -0.48, "F–Ge": {"length_Å": 1.759, "ICOHP_eV": -6.67, "ICOBI": 0.66}}, {"atoms": "1 H, bonded to 1 Ge", "height_over_those_Å": 1.48, "Bader_charge_e": -0.29, "Löwdin_charge_e": 0.0, "H–Ge": {"length_Å": 1.537, "ICOHP_eV": -6.04, "ICOBI": 0.93}}], "lowest_and_highest_added_atom_over_the_starting_top_Å": [1.04, 1.14], "mean_distance_to_the_nearest_like_added_atom_Å": {"H": 11.31, "F": 11.31}, "the_surface's_atoms": [{"atoms": "1 Ge, bonded to 1 F of the added atoms", "rise_Å": -0.49, "Bader_charge_e": [0.1, 0.68], "change_of_Löwdin_charge_e": 0.7, "back_bonds_an_atom": {"before": 3.0, "kept": 3.0}, "kept_back_bonds": {"to": "Ge", "length_Å": [2.528, 2.475], "ICOHP_eV": [-4.59, -5.07], "ICOBI": [0.875, 0.846]}}, {"atoms": "1 Ge, bonded to 1 H of the added atoms", "rise_Å": 0.38, "Bader_charge_e": [0.03, 0.29], "change_of_Löwdin_charge_e": -0.13, "back_bonds_an_atom": {"before": 3.0, "kept": 3.0}, "kept_back_bonds": {"to": "Ge", "length_Å": [2.47, 2.471], "ICOHP_eV": [-5.13, -5.02], "ICOBI": [0.932, 0.875]}}], "broken_back_bonds_in_the_cell": 0}, "levels_eV": {"about": "The edges are the highest filled and lowest empty levels on the mesh, from the vacuum over the top face. The whole slab's are often states of its untreated back. They are a thin slab's, which may be surface states, and aren't the bulk's ionisation energy or electron affinity.", "edges": {"r²SCAN+rVV10": {"before": {"whole_slab": [-4.97, -4.65]}, "after": {"whole_slab": [-5.28, -4.77]}}, "HSE06": {"before": {"whole_slab": [-5.07, -4.41]}, "after": {"whole_slab": [-5.41, -4.55]}}}, "rise_of_the_vacuum_level_over_the_held_atoms'_potential": {"r²SCAN+rVV10": 0.28, "RPBE": 0.29, "rev-vdW-DF2": 0.3, "HSE06": 0.31}}, "other_structures": {"others_that_r²SCAN+rVV10_relaxed_to_within_0.01_to_0.2_eV_a_cell": 1, "some_with_other_sites_or_bonds (which needn't be the next lowest)": [{"r²SCAN+rVV10_energy_above_this_one_eV_a_cell": 0.72, "added_atoms": "1 F bonded to 1 Ge; 1 H bonded to 2 Ge. Broken bonds of the surface's own: 1."}]}, "structure": {"about": "Relaxed in r²SCAN+rVV10, in Cartesian Å, and without its 48 deepest atoms.", "cell": [[11.313, 0.0, 0.0], [0.0, 11.313, 0.0], [0.0, 0.0, 29.0]], "added": ["F 2.68 8.63 12.82", "H 0.16 11.15 12.72"], "others": ["Ge 8.04 3.28 11.69", "Ge 3.21 2.42 11.68", "Ge 8.90 8.10 11.68", "Ge 0.45 10.87 11.23", "Ge 2.21 9.10 11.19", "Ge 10.52 6.36 10.87", "Ge 4.96 0.79 10.87", "Ge 6.34 4.97 10.86", "Ge 7.22 7.11 10.07", "Ge 4.21 4.09 10.07", "Ge 9.74 4.20 10.07", "Ge 7.11 1.57 10.07", "Ge 1.56 1.41 10.06", "Ge 9.91 9.75 10.06", "Ge 4.19 9.96 10.00", "Ge 1.35 7.12 10.00", "Ge 0.01 2.82 8.74", "Ge 8.49 11.30 8.74", "Ge 5.68 8.48 8.70", "Ge 2.84 5.64 8.70", "Ge 8.49 5.66 8.48", "Ge 5.65 2.83 8.48", "Ge 2.80 0.03 8.46", "Ge 11.28 8.51 8.46"]}, "run_times": ["r²SCAN+rVV10 relaxation of the starting surface in our DFT code, with other functionals' single points (72 atoms): 644 s on 16 vCPUs (AMD EPYC).", "r²SCAN+rVV10 relaxations of a gas in our DFT code, with other functionals' single points, 3 runs (1 to 2 atoms): 365 to 1,851 s each on 8 vCPUs (AMD EPYC).", "r²SCAN+rVV10 relaxations with the treatment undone, in our DFT code (72 atoms): 192 s on 16 vCPUs (Intel Xeon).", "r²SCAN+rVV10 relaxations of the surfaces that products leave behind, in our DFT code, with other functionals' single points, 2 runs (71 to 72 atoms): 2,861 to 4,928 s each on 16 vCPUs (AMD EPYC).", "HSE06 single points in our DFT code, from r²SCAN+rVV10's states, 2 runs (71 to 74 atoms): 74 to 132 s each on one H200.", "basin hopping on the learned potentials PET-MAD-XS and PET-MAD-S (1.6), 2 runs (74 atoms): 874 to 939 s each on 16 vCPUs (AMD EPYC).", "r²SCAN+rVV10 relaxations of a coverage's candidates in our DFT code, with other functionals' single points (74 atoms): 6,805 s on 16 vCPUs (AMD EPYC).", "relaxations with a learned potential, and not DFT, 2 runs (74 atoms): 1 s each on one shared H100.", "a look for atoms to remove, on the learned potential PET-MAD-S (1.6): 30 s on 16 vCPUs (Intel Xeon)."]}